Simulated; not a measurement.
{"formula": "WO3", "space_group": "P-42_1m", "property": "surface energy and band edges", "of": {"face": "(1 0 0)", "termination": "half a plane of O, with half a plane of O at 0.09 Å and W at 1.79 Å beneath it as cut"}, "method": {"name": "r²SCAN on a slab, with HSE06 for the band edges that are marked so", "program": "dft", "known_error": "In our tests on ten faces, ionisation energies were on average 0.4 eV off in HSE06 and 0.8 in r²SCAN, and up to 1.1 and 1.7 too low (MgO), and seven faces' affinities 0.3 and 0.4 eV off on average, and up to 0.9 and 1.2; the surface energy is untested."}, "notes": ["The band edges are the crystal's own, and leave out the face's states in the gap.", "The cut isn't flat, but goes round some atoms.", "The cut breaks 6.8 W–O (1.81 to 2.01 Å) bonds per nm², for the two new faces together.", "The slab is bare and stoichiometric. A learned potential (PET-OMat) chose its cut and starting positions, from which r²SCAN relaxed it, with its middle held. A reconstruction may have been missed.", "The values leave out spin–orbit coupling.", "The remaining notes are on the crystal's structure and ground state.", "The gap in r²SCAN is typically 20 to 30% too narrow, by our tests."], "caution": "Some of these results are doubtful; see the notes after them.", "structure": {"cell": {"a": 7.563, "c": 3.901}, "sites": [["W", "4e", 0.2309, 0.7309, 0.0599], ["O", "4e", 0.2437, 0.7437, 0.5093], ["O", "8f", 0.0057, 0.2509, 0.005]], "relaxed_in": "r²SCAN", "starting_structure": "a calculated one from the Materials Project", "slab": {"atoms": 96, "thickness_A": 22.7, "surface_cell": {"a": 7.56, "b": 7.8, "gamma": 90.0}}}, "values": {"surface_energy_J_per_m2": 0.89, "ionisation_energy_eV": 7.85, "electron_affinity_eV": 6.22, "ionisation_energy_hse06_eV": 8.6, "electron_affinity_hse06_eV": 6.1, "gap_at_face_eV": 1.52, "empty_surface_states_below_conduction_bottom_eV": 0.12, "tensile_surface_stress_averaged_over_directions_N_per_m": 3.7, "outer_atoms_move_out_from_slab_middle_A": {"O": 0.18}}, "measured": ["Measured on WO3 (P21/c): electron affinity 6.4 eV."], "ground_state": {"method": "r²SCAN", "program": "dft", "energy_above_hull_meV_per_atom": 0, "magnetic_order": "none"}, "notes_on_the_results": {"notes": ["The surface energy isn't converged with thickness: a thinner slab gives 0.62 J/m².", "The surface stress isn't converged with thickness: a thinner slab gives 5.9 N/m."]}, "run_times": {"this_property": ["The learned potential PET-OMat, first guess at the structure, which DFT may not use (16 atoms): 10 s on 4 vCPUs (AMD EPYC).", "The learned potential PET-OMat, screening and relaxations of candidate slabs, 4 runs (at most 128 atoms): from 2.6 min (1 face) to 14 min (11 faces) on 16 vCPUs, summing to 26 min.", "r²SCAN relaxation in a fixed cell, 5 runs (cell with vacuum): from 16 s (48 atoms, 9 k-points, 6 steps) to 86 s (96 atoms, 9 k-points, 11 steps) on 16 vCPUs (AMD EPYC), summing to 4.0 min.", "r²SCAN single point, 5 runs (cell with vacuum): from 12 s (64 atoms, 4 k-points) to 44 s (96 atoms, 9 k-points) on 16 vCPUs (AMD EPYC), summing to 2.0 min.", "r²SCAN single point, 5 runs: from 8 s (16 atoms, 63 k-points) to 21 s (48 atoms, 9 k-points, cell with vacuum) on 4 vCPUs (AMD EPYC), summing to 77 s.", "r²SCAN single point with band energies, 2 runs (9 k-points, cell with vacuum): 37 s (80 atoms, bands at 10 k-points) and 70 s (96 atoms, bands at 16 k-points) on 16 vCPUs (AMD EPYC).", "r²SCAN single point with band energies, 2 runs (16 atoms, bands at 1 k-point): 7 s (54 k-points) and 7 s (32 k-points) on 4 vCPUs (AMD EPYC).", "HSE06 single point with band energies (16 atoms, 54 k-points, bands at 1 k-point): 19 s on 16 vCPUs (AMD EPYC).", "HSE06 single point, 2 runs (4 k-points, cell with vacuum): 5.2 min (48 atoms) and 12 min (64 atoms) on 16 vCPUs (AMD EPYC).", "Together these used 14 vCPU-hours.", "These runs were for 3 cuts of its faces together."]}}